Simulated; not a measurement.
{"formula": "Nb2RhTe4", "space_group": "C2/m", "property": "Bader charges", "method": {"name": "r²SCAN, with Bader's analysis of the density", "program": "our DFT code", "known_error": "In our tests on over 100 crystals, our DFT code's and VASP's mean charges of an element differed by 0.01 e in the median, and by about 0.3 e at most, in perchlorates, where our DFT code's match a calculation with all the electrons."}, "notes": ["Sites are numbered by element in the order of the structure's list, and are given only where an element's atoms differ by 0.05 e or more.", "A Bader charge is not an oxidation state: in a salt it's usually smaller, and in an alloy it also counts how the atoms share the space.", "Our own script averages the atoms' charges, and gives any maximum of the density on a bond between two like atoms of a non-metal or metalloid to those atoms.", "Electrons between the atoms, as in an electride, count as an atom's unless the density has a maximum there.", "The values leave out spin–orbit coupling."], "structure": {"cell": {"a": 14.317, "b": 3.742, "c": 6.79, "beta": 116.13}, "sites": [["Rh", "2a", 0, 0, 0], ["Nb", "4i", 0.2573, 0, 0.3258], ["Te", "4i", 0.0962, 0, 0.439], ["Te", "4i", 0.3633, 0, 0.0231]], "relaxed_in": "r²SCAN", "starting_structure": "a calculated one from the Alexandria database"}, "values": {"mean_charges_e": {"Rh": -0.13, "Nb": 1.05, "Te": -0.49}, "charges_of_unlike_sites_e": {"Te1": -0.53, "Te2": -0.45}, "mean_basin_volumes_Å3": {"Rh": 17.9, "Nb": 16.0, "Te": 28.4}}, "ground_state": {"method": "r²SCAN", "program": "our DFT code", "energy_above_hull_meV_per_atom": 60, "magnetic_order": "none"}, "run_times": {"this_property": ["Our DFT code, r²SCAN single point with Bader charges (7 atoms, 648 k-points): 13 s on 16 vCPUs (AMD EPYC)."]}}